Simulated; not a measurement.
{"formula": "Cs2NaAlP2", "space_group": "Ibam", "property": "refractive index and optical absorption", "method": {"name": "r²SCAN+rVV10 by independent particles, moved to HSE06's gap, without excitons, local fields, phonons or spin–orbit coupling", "program": "dft", "known_error": "In our tests on 54 crystals with direct gaps over 1.2 eV, it missed the refractive index measured below the gap by 3% on average, while Abbe numbers were about a quarter too high, and absorption near the edge was often only half the measured."}, "notes": ["The onsets share the error of HSE06's gap. In our tests on 150 semiconductors to which it gave 1 to 4 eV, HSE06 missed the measured gap by 0.3 eV on average, and was up to about 1 eV too narrow in ionic ones.", "Coordinates of k are in the reciprocal axes of the conventional cell.", "The remaining notes are on the crystal's structure and ground state.", "The gap in r²SCAN+rVV10 is typically 20 to 30% too narrow, by our tests."], "caution": "The crystal's structure or ground state is in some doubt; see the notes after the results.", "values": {"refractive_index_at_long_wavelengths": 2.44, "electronic_permittivity": 5.96, "refractive_index_at_589_nm": 2.68, "refractive_index_at_589_nm_by_polarisation": {"along a": 2.64, "along b": 2.62, "along c": 2.77}, "birefringence_at_long_wavelengths": 0.084, "birefringence_at_589_nm": 0.147, "abbe_number": null, "onset_of_direct_absorption_at_1_per_μm_eV": 2.58, "onset_above_band_gap_eV": 0.32, "onset_of_direct_absorption_at_10_per_μm_eV": 3.09, "direct_absorption_at_589_nm_per_μm": 0, "efficiency_of_an_ideal_solar_cell_0.5_μm_thick_by_direct_absorption_percent": 9.7}, "structure": {"cell": {"a": 6.693, "b": 16.016, "c": 6.361}, "sites": [["Cs", "8j", 0.2256, 0.1764, 0], ["Na", "4a", 0, 0, 0.25], ["Al", "4b", 0.5, 0, 0.25], ["P", "8j", 0.1969, 0.4188, 0]], "relaxed_in": "r²SCAN+rVV10", "starting_structure": "a calculated one, made by putting other elements into a structure from the Materials Project or the Crystallography Open Database and relaxing it with the learned potential PET-OMat"}, "ground_state": {"method": "r²SCAN+rVV10", "program": "dft", "energy_above_hull_meV_per_atom": 0, "magnetic_order": "none"}, "notes_on_the_results": {"notes": ["Every transition is moved up by 0.50 eV, which makes the least direct gap 2.51 eV, as in HSE06. The band gap in HSE06 is 2.26 eV, and without phonons nothing is absorbed between the two.", "The transition across r²SCAN+rVV10's least direct gap, at a point near k = (0, 0.22, 0), is weak: its Kane energy 2|p|²/m is 0.21 eV, as a mean over polarisations (0.00 along a, 0.00 along b and 0.64 along c). The first transition at that point whose mean Kane energy is 1 eV or more lies 0.64 eV higher.", "Some polarisation reaches 1 per μm at 2.53 eV, and at 2.80 eV all of them do, a spread of 0.27 eV. By axis, it is first reached at 2.75 eV along a, 2.80 eV along b and 2.53 eV along c.", "Up to 10 eV, the mean ε₂, smoothed by 0.1 eV, has a peak of 12 at 4.9 eV.", "The mean index rises by 0.2962 from 656 to 486 nm, for an Abbe number of 5.7, which doesn't count, since the crystal absorbs at or near those wavelengths.", "Sunlight (AM1.5G) offers 9.6 mA/cm² above the band gap of 2.26 eV, of which a film 500 nm thick on a mirror, with no reflection at its front, absorbs 5.4 by direct transitions. With only the radiative loss of a perfect absorber with that gap, a film's efficiency would be 9.7%.", "The remaining notes are on the crystal's structure and ground state.", "The crystal's strongest bonds, judged by their lengths, formed layers before its relaxation, and now form a three-dimensional network."]}, "run_times": {"this_property": ["HSE06 single point with band energies (12 atoms, 32 k-points, bands at 7 k-points): 17 s on 16 vCPUs (Intel Xeon).", "r²SCAN+rVV10 single point with independent-particle optics (12 atoms, 72 k-points, 36-point k-mesh for the optics, 101 bands, k·p interpolation between the k-points): 71 s on 4 vCPUs (Intel Xeon).", "r²SCAN+rVV10 single point with independent-particle optics (12 atoms, 72 k-points, 1 k-point for the optics, 23 empty bands): 39 s on 4 vCPUs (Intel Xeon).", "Together these used 12 vCPU-minutes."]}}